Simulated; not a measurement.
{"formula": "Pd3IrSe8", "space_group": "R-3m", "property": "orbital make-up of the electronic states", "method": {"name": "r²SCAN+rVV10, with Löwdin's projections of the states", "program": "our DFT code", "known_error": "In our tests on 61 crystals, our DFT code and VASP agreed within 0.05 eV on a centre and 1 point on a share nine times in ten, but another choice of orbitals often changes a share by 10 to 60% of itself, and typically moves a centre by 0.1 eV, or by 0.3 for an early metal's d and 0.7 for a metal's p."}, "notes": ["Our DFT code projects the states on free atoms' orbitals, made orthogonal by Löwdin's method, and our own script averages over energy, so counts and shares are approximate.", "A shell's centre is the mean energy of the middle 80% of its filled states, over all its element's atoms, and its marks are the means around their 10% and 90% points. Its count includes its share of the bonds, so a formally empty shell has one too.", "Energies are from the Fermi level, and states are counted down to −12 eV, or −17 for Se 4p. A shell may have gaps between its marks, so its centre is a mean and needn't be a level. Weight in a distant band can pull a mark far out, and the centre too.", "Densities of states are of both spins, and are converged to about 5%, except beside narrow peaks and in dips. Those at the Fermi level are averaged over about 0.1 eV, so beside a steep edge they take in its tail.", "The rest of the states lies in shells that aren't named, such as most elements' outer s, or in no orbital, as between the atoms. Most metals' empty p shells aren't projected on, so their neighbours' counts and shares take in part of that weight.", "These states are calculated without spin–orbit coupling, which would split Ir 5d and Se 4p."], "values": {"filled_shells": {"Pd 4d": {"electrons_per_atom": 8.7, "centre_eV": -3.94, "lower_mark_eV": -5.5, "upper_mark_eV": -2.0}, "Ir 5d": {"electrons_per_atom": 7.6, "centre_eV": -2.82, "lower_mark_eV": -5.3, "upper_mark_eV": -0.6}, "Se 4p": {"electrons_per_atom": 4.3, "centre_eV": -3.21, "lower_mark_eV": -5.7, "upper_mark_eV": -0.7}}, "states_at_the_fermi_level_per_eV_per_atom": 0.35, "mean_states_per_eV_per_atom_in_ranges_from_the_fermi_level": {"−1.5 to 0 eV": 0.68, "−0.3 to 0 eV": 0.4, "0 to 0.3 eV": 0.28, "0 to 1.5 eV": 0.47}, "shares_at_the_fermi_level_percent": {"Se 4p": 71, "Ir 5d": 18, "Pd 4d": 8, "the rest": 3}, "states_at_the_fermi_level_per_eV_per_atom_of_its_element": {"Pd 4d": 0.11, "Ir 5d": 0.75, "Se 4p": 0.37}}, "structure": {"cell": {"a": 7.37, "c": 16.496}, "sites": [["Pd", "9d", 0.5, 0, 0.5], ["Ir", "3b", 0, 0, 0.5], ["Se", "6c", 0, 0, 0.2464], ["Se", "18h", 0.1646, 0.8354, 0.5798]], "relaxed_in": "r²SCAN+rVV10", "starting_structure": "a calculated one from the Alexandria database"}, "ground_state": {"method": "r²SCAN+rVV10", "program": "our DFT code", "energy_above_hull_meV_per_atom": 50, "magnetic_order": "none"}, "notes_on_the_results": {"notes": ["Within 1.5 eV of the Fermi level the density of states, per eV and atom and averaged over about 0.1 eV, is highest (0.98) at −1.40 eV. Within 1.5 eV of the Fermi level it is lowest (0.22) at +0.30 eV."]}, "run_times": {"this_property": ["Our DFT code, r²SCAN+rVV10 single point with density of states (12 atoms, 6×6×6 k-mesh, 11×11×11 k-mesh for the density of states): 39 s on 16 vCPUs (Intel Xeon)."]}}